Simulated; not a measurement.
{"formula": "Cd2P2Se6", "space_group": "R-3", "property": "dielectric response", "method": {"name": "r²SCAN perturbation theory for the field, and r²SCAN+rVV10 finite displacements for the vibrations, at 0 K", "program": "dft", "known_error": "In our tests against measurements, in r²SCAN, electronic permittivities of main-group and closed-shell compounds were typically 4% too high (65 crystals), and static ones under 20 were 4% off (85, mostly measured at room temperature)."}, "notes": ["The indices and the reflectance, at normal incidence, hold well below the gap and above the vibrations, and the polarisability is by Clausius and Mossotti's relation. A single permittivity is a mean over directions, and the single index and the reflectance follow from the mean electronic permittivity. The principal indices are listed lowest first, and the birefringence is their spread.", "Tensors have x along a and y in the plane of a and b, and a Born tensor is that of the atom at its site's listed position, with a row for each direction of the field.", "The listed frequencies are harmonic, at Γ and transverse, with each degenerate set given once. Stability away from Γ wasn't calculated.", "The remaining notes are on the crystal's structure and ground state.", "The gap in r²SCAN+rVV10 is typically 20 to 30% too narrow, by our tests."], "values": {"static_permittivity": 11.9, "electronic_permittivity": 7.09, "ionic_permittivity": 4.85, "refractive_index": 2.66, "principal_refractive_indices": [2.318, 2.819, 2.819], "birefringence": 0.5, "reflectance_below_the_gap": 0.206, "electronic_polarisability_Å3_per_formula_unit": 39.7, "static_permittivity_tensor": [[14.9, 0, 0], [0, 14.9, 0], [0, 0, 6.09]], "electronic_permittivity_tensor": [[7.95, 0, 0], [0, 7.95, 0], [0, 0, 5.38]], "born_charges_e": [{"site": "Cd", "mean": 2.6, "tensor": [[3.12, 0.04, 0], [-0.04, 3.12, 0], [0, 0, 1.58]]}, {"site": "P", "mean": 1.93, "tensor": [[2.67, 0.02, 0], [-0.02, 2.67, 0], [0, 0, 0.44]]}, {"site": "Se", "mean": -1.51, "tensor": [[-1.76, 0.41, -0.12], [0.45, -2.09, 0.06], [-0.07, -0.01, -0.67]]}], "infrared_active_frequencies_cm-1": [86, 101, 109, 113, 152, 196, 311, 430], "permittivity_that_each_adds": [2.85, 0.15, 0.91, 0.0, 0.42, 0.06, 0.02, 0.44], "other_optical_frequencies_cm-1": [29, 63, 93, 129, 141, 149, 165, 218, 444, 461], "highest_polar_longitudinal_frequency_cm-1": 448}, "structure": {"cell": {"a": 6.519, "c": 20.222}, "sites": [["Cd", "6c", 0, 0, 0.1721], ["P", "6c", 0, 0, 0.4441], ["Se", "18f", 0.013, 0.3281, 0.5875]], "relaxed_in": "r²SCAN+rVV10", "starting_structure": "a calculated one from the Materials Project"}, "ground_state": {"method": "r²SCAN+rVV10", "program": "dft", "energy_above_hull_meV_per_atom": 0, "magnetic_order": "none"}, "notes_on_the_results": {"notes": ["Of the 4.85 that the ions add to the mean permittivity, 2.85 comes from the vibration at 86 cm⁻¹ (kinetic energy 58% Cd and 37% Se), 0.91 from that at 109 cm⁻¹ (92% Se) and 0.44 from that at 430 cm⁻¹ (81% P and 19% Se). The polar vibrations' mean frequency, weighted by what each adds and taken over inverse squares, is 99 cm⁻¹.", "The lowest optical vibration's kinetic energy is 59% Cd and 41% Se, and the highest one's 95% P.", "The structure's symmetry forbids piezoelectricity."]}, "run_times": {"this_property": ["r²SCAN+rVV10 finite-difference Γ-point phonons with their ground state (10 atoms, 4×4×4 k-mesh): 48 s on 16 vCPUs (AMD EPYC).", "r²SCAN DFPT permittivity and Born charges with their ground state (10 atoms, 4×4×4 k-mesh, further k-points of its own for the field's response): 38 s on 16 vCPUs (AMD EPYC).", "Together these used 23 vCPU-minutes."]}}